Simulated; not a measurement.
{"reaction": "ScCl3(thf) → ScCl3 + THF", "what": "Loss of thf from trichloro(tetrahydrofuran)scandium as a neutral molecule, in the gas", "ligands": {"thf": "tetrahydrofuran"}, "about": "Each species is calculated as one uncharged molecule in vacuum, in its lowest form found, whatever its form in a real solid, liquid or vapour. Molecules are chosen to fill series, and some have never been made.", "series": ["Loss of thf from MCl3(thf) as a neutral molecule, in the gas", "Loss of L from ScCl3L as a neutral molecule, in the gas"], "method": {"program": "The DFT code, in Gaussian basis sets, with all electrons and scalar relativity (X2C).", "structures": "Shapes, conformers and spins were searched with the learned potential OrbMol-v2. The lowest few of each spin were then relaxed in PBE0-D3(BJ), which also gave the harmonic vibrations. That used x2c-TZVPPall on C and H, and the energies' basis on other atoms.", "energies": "Single points on those structures, each with a search for lower electronic states, in x2c-TZVPPall (quadruple zeta from K on) with added diffuse functions, and with no counterpoise correction. Open shells are unrestricted, and so is a singlet where that lowers it. Each species has the spin that is lowest in ωB97M-V, which is the main method. ωB97M(2) is a double hybrid.", "CCSD(T)": "On restricted Hartree–Fock orbitals, in x2c-TZVPPall, plus MP2's change on going to x2c-QZVPPall with added diffuse functions. Hf to Hg instead have cc-pwCVTZ-PP and cc-pwCVQZ-PP, with core potentials. The valence is correlated, with any shells just under it, and the rest is frozen. It isn't extrapolated to a complete basis.", "thermal_terms": "An ideal gas at 1 bar, of rigid rotors with PBE0-D3(BJ)'s unscaled harmonic vibrations. The entropy of modes under about 100 cm⁻¹ is damped by Grimme's formula. Only one conformer counts, so entropies and free energies of floppy molecules are rough. All the methods share these terms, and the spin–orbit shift.", "charges_and_bond_orders": "Intrinsic charges and spin populations come from the DFT code's own form of intrinsic atomic orbitals, and bond orders are Wiberg–Mayer indices in similar orbitals.", "spin_orbit_coupling": "Only degenerate radicals' first-order lowering is counted, from their PBE0 orbitals, or for a free atom from the DFT code's built-in PBE atom."}, "check_against_measurements": "This reaction counts as unchecked, as the check had too few cases like it. On 25 measured binding enthalpies of neutral ligands (mostly CO on transition metals, and amines and ethers on group 13), ωB97M-V is off by a mean of 13 kJ/mol (12%), and misses the marks that were set beforehand.", "check_of_the_search": "Of 139 random reactions that were searched again, with 2.5 times the effort and other random starts, 0 of 263 species and 2 of 32 saddles came out over 4 kJ/mol lower. The largest fall in a barrier was 41 kJ/mol (13%). The reaction enthalpies moved by a mean of 0.1 kJ/mol (0.04%). That leaves out 1 whose repeat hadn't ended.", "products_less_reactants": {"enthalpy_at_298_K_kJ_per_mol": {"ωB97M-V": 160.0, "PBE0-D3(BJ)": 154.6, "r²SCAN-D4": 156.9, "ωB97M(2)": 166.0, "CCSD(T)": 173.7}, "agreement": "The 5 values agree on its sign. They span 19 kJ/mol, or 12% of ωB97M-V's.", "its_parts_kJ_per_mol": {"ωB97M-V electronic energy": 167.3, "spin–orbit shift": 0.0, "PBE0-D3(BJ) zero-point energy": -6.2, "heating to 298 K": -1.1}, "PBE0-D3(BJ)_entropy_at_298_K_J_per_mol_K": 154, "ωB97M-V_Gibbs_energy_at_1_bar_kJ_per_mol": {"298 K": 114, "500 K": 81, "700 K": 49}, "D3(BJ)_dispersion's_part_of_PBE0's_value_kJ_per_mol": 18.5}, "the_broken_bond_in_PBE0-D3(BJ)": {"ligand": "thf", "distances_Å": {"Sc–O": 2.106}, "bond_order": 0.39, "relaxed_force_constant_N_per_m": 132, "ligand's_intrinsic_charge_e": 0.21, "ligand's_Bader_charge_e": 0.09, "electronic_energy_to_part_the_unrelaxed_fragments_kJ_per_mol": 175, "their_relaxation_afterwards_kJ_per_mol": {"the rest": -8, "the ligand": -5}}, "ceilings_on_the_rate": {"method": "A rough ceiling, as no path was searched: the equilibrium constant, times the rate at which the two products would rejoin if every collision of hard spheres 5 Å across did so, and at most kT/h. A barrier to rejoining, a change of spin or the need to line up makes the real rate lower, perhaps by powers of ten. It's the forward rate alone, in the high-pressure limit, so a small molecule at a reactor's pressure can be far slower, and a surface far faster. The rates aren't checked against measurements, and an error of 10 kJ/mol changes one 8-fold at 300 °C. The methods share their entropies, whose error can be tenfold too, and isn't in the spread.", "200 °C": {"log10_of_the_rate_per_s": {"ωB97M-V": 0.3, "PBE0-D3(BJ)": 0.9, "r²SCAN-D4": 0.7, "ωB97M(2)": -0.4, "CCSD(T)": -1.2}, "spread_across_methods_in_powers_of_ten": 2.1, "in_ωB97M-V": {"set_by": "the products' parting", "ΔH_kJ_per_mol": 157, "log10_of_the_prefactor_of_exp(−ΔH/RT)_per_s": 17.7}}, "300 °C": {"log10_of_the_rate_per_s": {"ωB97M-V": 3.4, "PBE0-D3(BJ)": 3.9, "r²SCAN-D4": 3.7, "ωB97M(2)": 2.8, "CCSD(T)": 2.2}, "spread_across_methods_in_powers_of_ten": 1.7, "in_ωB97M-V": {"set_by": "the products' parting", "ΔH_kJ_per_mol": 156, "log10_of_the_prefactor_of_exp(−ΔH/RT)_per_s": 17.6}}, "400 °C": {"log10_of_the_rate_per_s": {"ωB97M-V": 5.6, "PBE0-D3(BJ)": 6.0, "r²SCAN-D4": 5.8, "ωB97M(2)": 5.1, "CCSD(T)": 4.5}, "spread_across_methods_in_powers_of_ten": 1.5, "in_ωB97M-V": {"set_by": "the products' parting", "ΔH_kJ_per_mol": 154, "log10_of_the_prefactor_of_exp(−ΔH/RT)_per_s": 17.5}}}, "species": [{"species": "ScCl3(thf)", "name": "trichloro(tetrahydrofuran)scandium", "formula": "C4H8Cl3OSc", "spin": "singlet", "starts_relaxed": {"by the learned potential": 32, "by DFT, until clearly higher": 3}, "in_PBE0-D3(BJ)": {"bonds_to_the_centre": [{"ligand": "Cl", "count": 3, "distances_Å": {"Sc–Cl": 2.3}, "bond_order": 0.87, "relaxed_force_constant_N_per_m": 193, "ligand's_intrinsic_charge_e": -0.48}, {"ligand": "thf", "count": 1, "distances_Å": {"Sc–O": 2.106}, "bond_order": 0.39, "relaxed_force_constant_N_per_m": 132, "ligand's_intrinsic_charge_e": 0.21}], "angles_degrees": {"Cl–Sc–Cl": [116, 120], "Cl–Sc–O": [97, 101, 102]}, "centre's_charge_e": {"intrinsic": 1.25, "Bader": 2.02}, "dipole_moment_D": 7.38, "highest_filled_level_eV": -8.45, "orbital_gap_eV": 7.08, "zero_point_energy_kJ_per_mol": 322.9, "entropy_at_298_K_J_per_mol_K": 473, "strongest_harmonic_infrared_bands_[cm⁻¹,km/mol]": [[347, 49], [442, 156], [454, 158], [892, 116], [1048, 70]], "atoms_Å": "Sc 0.000 0.000 0.000; Cl -0.880 -0.121 -2.122; Cl -1.212 -1.050 1.659; Cl 2.282 -0.006 0.286; C -2.039 3.608 1.250; C -1.230 3.119 2.445; C -0.009 2.528 1.781; O -0.508 1.973 0.533; C -1.834 2.500 0.240; H -3.094 3.753 1.477; H -1.637 4.550 0.872; H -0.970 3.914 3.142; H -1.774 2.343 2.987; H 0.462 1.723 2.344; H 0.742 3.278 1.526; H -1.833 2.819 -0.800; H -2.551 1.687 0.371"}}, {"species": "ScCl3", "name": "scandium trichloride", "formula": "Cl3Sc", "spin": "singlet", "starts_relaxed": {"by the learned potential": 16, "by DFT, until clearly higher": 3}, "in_PBE0-D3(BJ)": {"bonds_to_the_centre": [{"ligand": "Cl", "count": 3, "distances_Å": {"Sc–Cl": 2.269}, "bond_order": 0.94, "relaxed_force_constant_N_per_m": 221, "ligand's_intrinsic_charge_e": -0.44}], "angles_degrees": {"Cl–Sc–Cl": [120]}, "centre's_charge_e": {"intrinsic": 1.32, "Bader": 2.01}, "dipole_moment_D": 0.01, "highest_filled_level_eV": -9.26, "orbital_gap_eV": 6.06, "zero_point_energy_kJ_per_mol": 9.4, "entropy_at_298_K_J_per_mol_K": 330, "strongest_harmonic_infrared_bands_[cm⁻¹,km/mol]": [[481, 384]], "atoms_Å": "Sc 0.000 0.000 0.000; Cl -1.474 -0.930 -1.454; Cl -0.661 0.530 2.105; Cl 2.135 0.407 -0.653"}}, {"species": "THF", "name": "tetrahydrofuran", "formula": "C4H8O", "smiles": "C1CCOC1", "spin": "singlet"}], "run_times": ["search over shapes, conformers and spins, with the learned potential OrbMol-v2, 3 runs (4 to 17 atoms): 13 to 116 s each on 4 vCPUs (AMD EPYC).", "PBE0-D3(BJ) relaxations and vibrations, in the DFT code (17 atoms): 791 s on 8 vCPUs (Intel Xeon).", "single points in four functionals, with PBE0's charges and bond orders, in the DFT code (17 atoms): 112 s on 8 vCPUs (AMD EPYC).", "PBE0-D3(BJ) relaxations and vibrations, in the DFT code, 2 runs (4 to 13 atoms): 22 to 143 s each on 4 vCPUs (AMD EPYC).", "single points in four functionals, with PBE0's charges and bond orders, in the DFT code, 2 runs (4 to 13 atoms): 46 to 61 s each on 4 vCPUs (AMD EPYC).", "CCSD(T) in a triple-zeta basis, and MP2 in a quadruple-zeta one, in the DFT code (17 atoms): 411 s on 32 vCPUs (AMD EPYC).", "CCSD(T) in a triple-zeta basis, and MP2 in a quadruple-zeta one, in the DFT code (4 atoms): 23 s on 8 vCPUs (AMD EPYC).", "CCSD(T) in a triple-zeta basis, and MP2 in a quadruple-zeta one, in the DFT code (13 atoms): 18 s on 16 vCPUs (AMD EPYC).", "PBE0-D3(BJ) single points of the two unrelaxed fragments, in the DFT code (4 atoms): 8 s on 4 vCPUs (AMD EPYC)."]}